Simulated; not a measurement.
{"formula": "Cu2WO4", "space_group": "P-1", "property": "point defect", "of": {"defect": "interstitial O"}, "method": {"name": "r²SCAN supercell at one k-point, searched from several starting structures in PBEsol, relaxed in VASP, given its energies by single points in our DFT code, corrected for its size, and set against HSE06's band edges", "program": "VASP 6.6.1 for the supercells' structures, with our DFT code for their energies, our DFT code for the band edges and the permittivity, our DFT code for the search for higher spins, and pydefect 0.10.1 for the correction", "known_error": "This sort of defect wasn't checked systematically, but donors' levels deeper than 0.1 eV were 0.4 eV from measured ones on average, and anion vacancies' 0.6 eV; formation energies were 0.5 eV off for Schottky and Frenkel pairs, nearly all in halides, and a like calculation of neutral oxygen vacancies was 0.8 eV off. All those tests but the oxygen vacancies' had VASP's energies for the supercells, and not our DFT code's. For those energies the cells weren't relaxed again in our DFT code, which would usually change the energies only slightly."}, "notes": ["Charges from 0 to −2 were calculated, in a supercell of 84 atoms whose images lie 10.1 Å apart. There, at one mean-value k-point, away from Γ, VASP relaxed ten defect structures with PBEsol, and then, with r²SCAN, the best at each charge that the defect held. A relaxation stops, often at its first step in the second functional, once it is predicted to gain under 4 meV more in the first or 8 meV in the second, and that gain is counted. One that runs out of steps may have up to 50 meV left. The size correction (after Kumagai and Oba) uses a static permittivity of 10.8 to 12.5 by axis.", "The remaining notes are on the crystal's structure and ground state.", "r²SCAN binds monovalent Cu in oxides too weakly against divalent Cu and the metal, by about 0.1 eV for each Cu atom in our test against measurement. So it makes Cu₂O unstable against CuO and Cu, though the real one is stable.", "r²SCAN puts Cu's and Ag's filled d levels too high, so such a compound's gap is typically 0.8 to 1.5 eV too narrow, and can close."], "caution": "Some of these results are doubtful; see the notes after them.", "values": {"host_band_gap_eV": 2.34, "stable_charges": null, "transition_levels": [{"charges": "0/-1", "above_valence_band_eV": null, "below_conduction_band_eV": null}, {"charges": "-1/-2", "above_valence_band_eV": 1.44, "below_conduction_band_eV": 0.89}], "formation_energy_with_fermi_level_at_valence_band_top_eV": {"0": null, "-1": 2.06, "-2": 3.5}, "formation_energy_with_fermi_level_in_mid_gap_eV": 0.89, "growth_for_these_energies": {"favours_the_defect": "most", "chemical_potentials_from_elements_at_0_K_eV": {"O": -1.54}, "in_equilibrium_with": ["the phases into which the crystal would decompose, in its place", "solid CuO from the Materials Project", "solid WO₃ from the Materials Project"]}, "unpaired_electrons": {"0": 2, "-1": 1, "-2": 0}}, "structure": {"cell": {"a": 5.861, "b": 7.89, "c": 8.142, "alpha": 110.19, "beta": 95.1, "gamma": 93}, "sites": [["Cu", "1a", 0, 0, 0], ["Cu", "1b", 0, 0, 0.5], ["Cu", "2i", 0.1283, 0.3617, 0.0481], ["Cu", "2i", 0.143, 0.2423, 0.3368], ["Cu", "2i", 0.2193, 0.7041, 0.4013], ["W", "2i", 0.3475, 0.638, 0.7747], ["W", "2i", 0.4913, 0.072, 0.8201], ["O", "2i", 0.1341, 0.6645, 0.6025], ["O", "2i", 0.1389, 0.5415, 0.8754], ["O", "2i", 0.2493, 0.0652, 0.6696], ["O", "2i", 0.2801, 0.8215, 0.2472], ["O", "2i", 0.2921, 0.9226, 0.9488], ["O", "2i", 0.4196, 0.2871, 0.0086], ["O", "2i", 0.4342, 0.1735, 0.2867], ["O", "2i", 0.489, 0.4536, 0.658]], "relaxed_in": "r²SCAN", "starting_structure": "a calculated one from the Materials Project"}, "ground_state": {"method": "r²SCAN", "program": "our DFT code", "energy_above_hull_meV_per_atom": 54, "magnetic_order": "none"}, "notes_on_the_results": {"notes": ["Aligned by the mean electrostatic potential, HSE06's valence-band top lies 0.76 eV below r²SCAN's, and its conduction-band bottom 0.28 eV above r²SCAN's, whose gap is 1.29 eV with the supercell's settings. These values leave out spin–orbit coupling, which narrows the ground state's gap by 0.05 eV. Unless it is said below, a deep level stays put while those edges move, so its depth changes by that edge's shift.", "The formation energies and levels are from single points in our DFT code with r²SCAN, at the same k-point, on the structures that VASP relaxed: the perfect cell's and the defect's at charges of 0, −1 and −2. The elements' energies are our DFT code's too, as the chemical potentials are. The structures, the spins, the orbitals that decide which states count and the relaxation that follows a capture are VASP's. So are r²SCAN's own gap and band edges above.", "At a charge of −2, it has 1 W at 1.86 Å and 2 Cu at 1.97 to 2.10 Å. At a charge of −1, with one unpaired electron and 42% of the atoms' spin on one Cu, it has 3 Cu at 1.92 to 2.15 Å and 1 W at 2.02 Å, and one O atom has moved 1.1 Å away from it. At a charge of 0, with two unpaired electrons and 71% of the atoms' spin on three Cu and one O, it has 3 Cu at 1.91 to 1.97 Å and 1 W at 2.14 Å, and one O atom has moved 1.0 Å away from it.", "These energies put the crystal 54 meV per atom above its competing phases of other formulas, so it is taken as level with them, which narrows the chemical potentials' range or fixes them. From its element at 0 K, whatever else that would form, it costs 1.54 eV less.", "Where a closed shell's last filled and first empty orbitals lay close in energy and were at least partly localised, our DFT code relaxed it in r²SCAN both without spin and as a triplet. For the charge of 0, where they lay 0.07 eV apart, the triplet was then relaxed in VASP too, and there it lies 0.37 eV lower than the closed shell, and so takes its place. No state with opposed spins and no net moment was sought.", "The following capture's numbers are only for information, and aren't settled, since the energy of one of its two charges isn't. At a charge of 0 the defect can capture an electron from the conduction-band bottom, which frees 1.23 eV. The atoms then move, and give 0.28 eV to phonons, so the emission peaks at 0.95 eV. Of that relaxation, 0.12 eV is the correction for the cell's size, mostly for the ions' polarisation beyond it. The motion and its forces are only those within the cell. By the forces that set off that motion, the phonons' mean energy is 48 meV, and so the Huang–Rhys factor is 5.9. That makes the band 0.28 eV wide at half its height in the cold, and 0.32 eV at 300 K. The two states' parabolas cross 0.79 eV up, which is the classical barrier to capture without light. Any error in HSE06's gap passes into these energies. Stiff modes rule the phonons' mean energy, so the Huang–Rhys factor is a lower bound. In our tests in GaN, this method's emission peaks were 0.15 to 0.9 eV too low.", "No run was made at a positive charge, since the search stops where PBEsol shows no level of the defect's own for more holes, so such a state isn't ruled out.", "This method gives each carrier all of its band edge's move from r²SCAN to HSE06, or none of it, though a carrier may really take a part. Carriers that several atoms near the defect share are given none, which may leave the calculated state too low at a charge of 0 and −1. So the energy at a charge of 0 turns on that, and isn't settled. That leaves the list of stable charges and the level (0/−1) unsettled.", "These numbers aren't settled, and are only for information. The charges that came out stable are 0, −1 and −2. With the Fermi level at the valence-band top, the formation energy came out at 0.95 eV at a charge of 0. Counted from the valence-band top, the runs put the level (0/−1) at 1.10 eV.", "O₂ is taken as no richer than at 1000 K and 1 bar, and all else is at 0 K. With the Fermi level less than 0.59 eV below the conduction-band bottom its energy is below zero, so it would form until it had pushed the Fermi level back. No growth is in equilibrium with so unstable a crystal. Its own atoms' chemical potentials are on average 0.05 eV higher than those that are used, and one element's may be several times that, which would shift the formation energies, but not the levels.", "Each charge's spin was chosen in PBEsol, unless a triplet was run as above, and at a k-point that splits degenerate levels, so a higher one may be the true one. Only its likeliest places were calculated, so a lower one may have been missed. Only the nearest neighbours are listed, so longer bonds may be left out.", "The remaining notes are on the crystal's structure and ground state.", "Learned potentials relaxed some other structures of this formula and put them higher, and DFT didn't calculate them, so one may still be lower."]}, "run_times": {"this_property": ["Our DFT code, r²SCAN single point (28 atoms, 36 k-points): 11 s on 16 vCPUs (AMD EPYC).", "Our DFT code, r²SCAN single point, 4 runs (1 k-point): from 38 s (84 atoms) to 3.9 min (85 atoms, spin-polarised, charged cell) on 4 vCPUs (Intel Xeon), summing to 8.2 min.", "Our DFT code, HSE06 single point with band energies (28 atoms, 48 k-points, bands at 4 k-points): 4.4 min on 32 vCPUs (AMD EPYC).", "Our DFT code, r²SCAN single point with band energies (28 atoms, 60 k-points, bands at 4 k-points): 11 s on 16 vCPUs (AMD EPYC).", "Our DFT code, r²SCAN DFPT Γ-point phonons, permittivity and Born charges with their ground state (28 atoms, 72 k-points, further k-points of its own for the field's response): 3.0 min on 16 vCPUs (AMD EPYC).", "pydefect, finite-size charge corrections, 8 runs: 2 to 4 s each on 4 vCPUs (AMD EPYC), summing to 22 s.", "Our DFT code, r²SCAN relaxation of a supercell's atoms, to compare its spins, 2 runs (85 atoms, 1 k-point): 2.3 min (3 steps) and 7.5 min (spin-polarised, 5 steps) on 4 vCPUs (Intel Xeon).", "Its runs, timed or not, include those on the perfect crystal, and any on an element, but not those behind its hull of competing phases."]}}